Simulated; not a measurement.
{"film": "amorphous In–Ga–Zn oxide (In:Ga:Zn = 1:4:1)", "defect": "an oxygen vacancy", "method": "Plane-wave PAW DFT in VASP 6.6.1, with the potentials In_d, Ga_d_GW, Zn, O and H, at 450 eV, in a periodic amorphous cell of about 72 metal atoms, made self-consistent at the one k-point (¼, ¼, ¼). Each run begins with a rough one in PBEsol, which in a charged cell gives a BRMIX warning, as it starts from neutral atoms. Every run is a single point at a structure that r²SCAN relaxed in our DFT code, in a cell that a learned potential had quenched. A defect's structure is a minimum from a search about one site. It needn't be the lowest there, nor its charge the stable one. The cell has one defect for about 100 O, and a uniform background cancels any charge. Its O are matched to the perfect film's by the least movement, which also names any vacant site, and a distance from the defect is from the nearest of that site and its H. r²SCAN and LAK are meta-GGAs, and HSE06 is a screened hybrid. A quadrupole coupling, as NMR sees it, is C_Q = eQV_zz/h, where V_zz is the largest principal value in size of the electric field gradient at the nucleus, with the atoms at rest and no spin. η is that tensor's asymmetry, from 0 to 1, and near 1 the sign of C_Q means little. Q is 2.85783 for ²H, −25.58 for ¹⁷O, 772 for ¹¹⁵In, 107 for ⁷¹Ga and 122 for ⁶⁷Zn, in mb (Pyykkö, Mol. Phys. 116, 1328, 2018), the last good to 8%. The cores are frozen, so their polarisation is left out. The atoms described are any H, any hydroxyl's O, the nearest metal to any H on metal and, where electrons are trapped, the nearby metal or pair of metals whose spheres gain most s electrons in r²SCAN. Beside an H, those must also match the metals that hold the electrons in our DFT code. If that leaves no O or no metal, the most changed one is added, which is that within 4 Å whose 1s level the defect moves most, up or down. In, Ga and Zn count as bonded to O within 2.65, 2.35 and 2.5 Å, and to H within 2.45, 2.2 and 2.25, and H to O within 1.3.", "film's_making": "The film is modelled by 8 cubic, periodic and stoichiometric cells of 174 atoms, with no surface and no hydrogen of their own. A learned potential cooled each from a melt, at 10 K/ps from 1,900 to 700 K, at no pressure. r²SCAN relaxed the cells to zero pressure, though a cube keeps a shear stress of about 1 GPa, and aged them: it put a vacancy (neutral, and +2) or a proton at each O, or a hydride beside each metal atom, relaxed, undid that and relaxed again, and kept any form that was over 0.04 eV lower with no O–O or metal–metal bond. A wider search can still find lower ones. A sputtered or ALD film isn't made so, and its structure may differ.", "known_errors": "Against PySCF's r²SCAN with all electrons in 11 small molecules, the gradients at In, Ga and Zn were on average 10 to 12% too small with the usual potentials, and 2 to 4% with semicore ones, which free the next s and p shells. With either they were about 4% too small at O, and 3% too large at H. In four cells of amorphous InGaZnO₄, semicore potentials raised In's by 10%, Ga's by 9% and Zn's by 4%. No value here is corrected for that. In five defects' cells with the usual potentials, a cutoff of 600 eV or four k-points moved an element's in r²SCAN by under 1% on average. No larger cell was tried, and no second code has repeated a film.", "lab_check": "Against seven measured couplings of Zn, Ga and O in crystalline oxides and hydroxides, r²SCAN's median miss was 20%, which misses our bar of 15%, LAK's 20% and HSE06's 18%. r²SCAN's were 20 to 26% too small at three Ga, 43% at the one Zn, and up to 17% too large at three O. With semicore potentials, which we tried afterwards, its median miss was 18%. We found none at In or H, or in a film.", "series": "Quadrupole couplings: oxygen vacancies in amorphous In–Ga–Zn oxide (In:Ga:Zn = 1:4:1)", "cell": {"name": "cell 3, site 72", "atoms_with_no_defect": "In12 Ga48 Zn12 O102", "side_Å": 12.95, "film's_density_g/cm³": 5.53}, "charge": "+2", "metals_about_the_vacant_site_in_the_perfect_film": "Ga2Zn", "atoms_within_4_Å_of_the_defect_or_described_below,_by_their_numbers_in_this_cell,_xyz_in_Å": "the vacant site: 0.00 0.00 0.00; O 164: 0.72 0.39 1.45; Ga 54: -0.83 -0.68 1.55; Zn 60: 2.08 0.10 0.20; O 132: 1.52 0.55 -1.79; Ga 13: -0.05 -0.16 -2.62; O 72: 0.18 -1.97 -1.88; O 101: -1.77 -2.08 0.68; O 83: -1.96 0.57 2.16; O 98: -0.83 1.64 -2.75; O 138: -0.13 -1.95 2.68; O 154: -1.91 -0.79 -2.66; Ga 37: 0.94 1.68 2.76; O 87: 2.94 -1.63 -0.21; Ga 47: 1.77 -2.64 -1.27; In 8: 1.23 2.59 -2.31; O 89: 0.08 3.64 -0.94; O 158: -3.11 2.10 -0.49; O 112: 1.14 -3.66 0.23; O 129: 0.17 3.22 2.09; O 109: 3.72 1.01 -0.18; Ga 41: -3.17 1.81 1.36; Ga 58: -1.45 -2.60 -2.56", "about_this_form": ["The film doesn't go back once this defect is undone, so its changes include a lasting rearrangement."], "nuclei": [{"nucleus": "¹⁷O of atom 132", "is": "the most changed O within 4 Å", "neighbours_(and_how_many_O_each_metal_has)": "Ga at 1.91 Å (5 O), Zn at 2.12 Å (4 O), In at 2.12 Å (5 O), In at 2.37 Å (6 O)", "from_the_defect_Å": 2.41, "in_the_perfect_film": "Ga at 1.91 Å (5 O), In at 2.06 Å (5 O), In at 2.16 Å (6 O)", "moved_from_there_Å": 0.35, "in_the_perfect_film_in_r²SCAN": {"C_Q_MHz": 4.69, "η": 0.45}, "C_Q_MHz": {"r²SCAN": 2.57, "LAK": 2.32, "HSE06": 2.75}, "η": {"r²SCAN": 0.46, "LAK": 0.5, "HSE06": 0.44}}, {"nucleus": "⁷¹Ga of atom 54", "is": "the most changed metal within 4 Å", "neighbours": "O at 1.80, 1.84, 1.88 and 1.90 Å; nearest metal Ga at 2.87 Å", "from_the_defect_Å": 1.88, "in_the_perfect_film": "O at 1.81, 1.82, 1.86 and 1.89 Å; nearest metal Ga at 2.86 Å", "moved_from_there_Å": 0.34, "in_the_perfect_film_in_r²SCAN": {"C_Q_MHz": 21.5, "η": 0.38}, "C_Q_MHz": {"r²SCAN": 27.5, "LAK": 27.4, "HSE06": 28.4}, "η": {"r²SCAN": 0.44, "LAK": 0.44, "HSE06": 0.44}}], "other_atoms_within_4_Å": {"columns": "the atom (and its neighbours), its distance from the defect in Å, C_Q in MHz in the perfect film in r²SCAN, the same here in r²SCAN, LAK and HSE06, and η here in r²SCAN", "rows": ["O 164 (Ga2Zn) 1.67 5.52 6.66 6.21 6.84 0.46", "Zn 60 (4 O) 2.09 17.9 -25.6 -25.7 -26.8 0.68", "Ga 13 (5 O) 2.63 10.8 16.0 16.1 16.5 0.34", "O 72 (Ga3) 2.73 5.28 5.70 5.35 5.87 0.46", "O 101 (Ga3) 2.81 5.23 5.89 5.55 6.08 0.66", "O 83 (InGa2) 2.98 4.34 4.81 4.50 4.98 0.54", "O 98 (In2GaZn) 3.31 4.07 4.78 4.52 4.91 0.40", "O 138 (Ga3) 3.31 4.48 4.58 4.29 4.72 0.60", "O 154 (InGa2) 3.36 4.18 4.65 4.27 4.88 0.71", "Ga 37 (4 O) 3.37 -19.7 10.0 10.1 10.5 0.91", "O 87 (InGaZn2) 3.37 4.64 5.34 5.13 5.41 0.43", "Ga 47 (5 O) 3.42 -9.7 -10.5 -10.7 -10.9 0.37", "In 8 (5 O) 3.68 96 -74 -73 -75 0.49", "O 89 (In2Ga) 3.76 5.42 5.24 4.74 5.54 0.53", "O 158 (InGaZn) 3.79 5.06 -5.27 -4.96 -5.52 0.93", "O 112 (InGa2) 3.84 2.49 -2.46 -2.32 -2.56 0.94", "O 129 (InGa2) 3.85 4.70 4.83 4.47 5.04 0.47", "O 109 (InGaZn) 3.86 5.46 5.64 5.30 5.83 0.40", "Ga 41 (4 O) 3.89 16.0 17.1 17.2 17.8 0.41", "Ga 58 (4 O) 3.93 21.1 17.8 17.8 18.6 0.65"]}, "run_times": ["r²SCAN ground state, with core levels and field gradients, in VASP, 2 runs (173 to 174 atoms): 761 to 838 s each on 16 vCPUs (AMD EPYC).", "LAK ground state, with core levels and field gradients, in VASP (173 atoms): 820 s on 16 vCPUs (Intel Xeon).", "HSE06 ground state, with core levels and field gradients, in VASP (173 atoms): 3,822 s on 16 vCPUs (Intel Xeon)."]}